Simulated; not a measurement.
{"formula": "CdHf2TeO8", "space_group": "Cmmm", "property": "spin–orbit splittings at the band edges", "method": {"name": "r²SCAN with spin–orbit coupling", "program": "dft", "known_error": "In our tests on 11 semiconductors with no atom heavier than tellurium, r²SCAN's split-off energies were typically 5% under the measured ones (in Carrier and Wei, arXiv:cond-mat/0403409), while its gaps are usually too narrow, and its spin splittings have had only one test against measurement (Sakano et al., arXiv:1205.3005)."}, "notes": ["The bands, and so the gap, were made self-consistent with spin–orbit coupling, with no atom moved.", "The crystal has an inversion, which with time reversal keeps every level twofold, so no band's spins are split.", "Coordinates of k are in the reciprocal axes of the conventional cell.", "The remaining notes are on the crystal's structure and ground state.", "The gap in r²SCAN is typically 20 to 30% too narrow, by our tests."], "values": {"r²SCAN_gap_without_the_coupling_eV": 2.75, "r²SCAN_gap_with_the_coupling_eV": 2.75, "valence_top_at": "near k = (0, 0.5, 0.5)", "conduction_bottom_at": "zone-boundary point k = (0, 1, 0)", "valence_spin_splitting_meV": 0, "valence_spin_splitting_coefficient_α_eV_Å": 0, "conduction_spin_splitting_meV": 0, "conduction_spin_splitting_coefficient_α_eV_Å": 0}, "structure": {"cell": {"a": 6.74, "b": 6.799, "c": 6.548}, "sites": [["Cd", "2a", 0, 0, 0], ["Hf", "4l", 0, 0.5, 0.2444], ["Te", "2d", 0, 0, 0.5], ["O", "4i", 0, 0.3177, 0], ["O", "4j", 0, 0.2884, 0.5], ["O", "8o", 0.1962, 0, 0.2887]], "relaxed_in": "r²SCAN", "starting_structure": "a calculated one from the Alexandria database"}, "ground_state": {"method": "r²SCAN", "program": "dft", "energy_above_hull_meV_per_atom": 34, "magnetic_order": "none"}, "notes_on_the_results": {"notes": ["Without the coupling, neither edge is a threefold level that lies clear of the other bands, so no split-off energy is given."]}, "run_times": {"this_property": ["r²SCAN+SOC single point with band energies (12 atoms, 72 k-points, with a search for the band edges over many further k-points): 14 s on 16 vCPUs (Intel Xeon)."]}}